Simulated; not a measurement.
{"formula": "SrMg2As2", "space_group": "P-3m1", "property": "point defect", "of": {"defect": "Dy on Sr's site"}, "method": {"name": "HSE06 supercell at one k-point, with the atoms held where r²SCAN+rVV10 left them after a search in PBEsol, and corrected for its size, with the 4f electrons of Dy held in the core, as many as Dy³⁺ has", "program": "VASP 6.6.1, with our DFT code for the band gap and the permittivities, and pydefect 0.10.1 for the correction", "known_error": "This sort of defect wasn't checked systematically, but donors' levels deeper than 0.1 eV were 0.3 eV from measured ones on average, and anion vacancies' 0.5 eV; any level at which the 4f shell of Dy gains or loses an electron is missing, and so is any charge that needs one."}, "notes": ["Charges from +1 to −1 were calculated, in a supercell of 50 atoms whose images lie 10.6 Å apart. There, at one mean-value k-point, away from Γ, VASP relaxed ten defect structures with PBEsol, and then, with r²SCAN+rVV10, the best at each charge that the defect held. A relaxation stops, often at its first step in the second functional, once it is predicted to gain under 4 meV more in the first or 8 meV in the second, and that gain is counted. One that runs out of steps may have up to 50 meV left. The size correction (after Kumagai and Oba) uses a static permittivity of 12.4 to 14.2 by axis.", "Only the nearest neighbours are listed, so longer bonds may be left out.", "The remaining notes are on the crystal's structure and ground state.", "The gap in r²SCAN+rVV10 is typically 20 to 30% too narrow, by our tests."], "caution": "Some of these results are doubtful; see the notes after them.", "values": {"host_band_gap_eV": 1.95, "stable_charges": [1, 0], "further_charges_may_be_stable": true, "transition_levels": [{"charges": "+1/0", "above_valence_band_eV": null, "below_conduction_band_eV": null}]}, "structure": {"cell": {"a": 4.401, "c": 7.385}, "sites": [["Sr", "1a", 0, 0, 0], ["Mg", "2d", "1/3", "2/3", 0.3715], ["As", "2d", "1/3", "2/3", 0.738]], "relaxed_in": "r²SCAN+rVV10", "starting_structure": "a calculated one from the Materials Project"}, "ground_state": {"method": "r²SCAN+rVV10", "program": "our DFT code", "energy_above_hull_meV_per_atom": 0, "magnetic_order": "none"}, "notes_on_the_results": {"notes": ["VASP then ran HSE06 on two of the defect's structures and on the perfect cell, with the atoms held. Those are the states that were stable in r²SCAN or might become so, and the hybrid hasn't tested any other charge. The valence-band top is the perfect cell's highest level, moved by r²SCAN's step from its k-point to the true top, and the gap of 2.0 eV is HSE06's by our DFT code.", "A carrier is widely spread in the hybrid. In so small a cell its exchange with itself and the size correction then make its level too deep, so that isn't settled.", "As the Fermi level rises through the gap, the defect's charge goes from +1 to 0. (+1/0) isn't settled, and came out 1.76 eV above the valence-band top and 0.19 eV below the conduction-band bottom. No negative state was found to be stable in the gap.", "Counting from the valence-band top, the study from r²SCAN+rVV10's energies, in the same gap, has (+1/0) at 1.81 eV.", "At a charge of +1, it has 6 As at 3.06 Å and 6 Mg at 3.74 Å, where Sr had 6 As at 3.19 Å and 6 Mg at 3.74 Å. At a charge of 0, with one unpaired electron and 34% of the atoms' spin on one Dy, it has 6 As at 3.07 Å and 6 Mg at 3.72 to 3.75 Å, where Sr had 6 As at 3.19 Å and 6 Mg at 3.74 Å.", "At a charge of 0 a carrier has a wide orbital, which in so small a cell gains up to 0.11 eV too much by exchange with itself, so it may be bound that much less.", "The 4f electrons of Dy are held in the core, so any band edge, level or trapping that they would bring is left out. At a charge of −1 the extra electrons spread widely from each of the search's usual starting structures that settled in PBEsol, whose conduction band lies too low. So four distorted starting structures were relaxed again at a k-point where that band lies 0.41 eV higher. None gave a settled structure with those electrons localised in the gap. A DX centre isn't ruled out."]}, "run_times": {"this_property": ["Our DFT code, r²SCAN single point, 2 runs (5 atoms): 6 s (75 k-points) and 7 s (375 k-points) on 4 vCPUs (AMD EPYC).", "Our DFT code, r²SCAN single point with band energies, 2 runs (5 atoms, 75 k-points): 7 s (bands at 25 k-points) and 9 s (bands at 69 k-points) on 4 vCPUs (AMD EPYC).", "Our DFT code, HSE06 single point with band energies (5 atoms, 75 k-points, bands at 4 k-points): 20 s on 16 vCPUs (AMD EPYC).", "Our DFT code, r²SCAN single point with band energies (5 atoms, 196 k-points, bands at 4 k-points): 6 s on 4 vCPUs (AMD EPYC).", "Our DFT code, r²SCAN DFPT Γ-point phonons, permittivity and Born charges with their ground state (5 atoms, 144 k-points, 320-point k-mesh for the density and further k-points of its own for the field's response): 20 s on 16 vCPUs (AMD EPYC).", "pydefect, finite-size charge corrections, 10 runs: 2 to 3 s each on 4 vCPUs, summing to 22 s.", "Its runs, timed or not, include those on the perfect crystal, and the semilocal search for the defect's structures."]}}